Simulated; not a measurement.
{"formula": "La2Zn3", "space_group": "Cmcm", "property": "relaxed structure and formation energy", "method": {"name": "r²SCAN", "program": "dft", "known_error": "On alloys and other crystals with few anions or none in our tests, it missed measured formation enthalpies by 0.05 eV per atom and volumes by 1.5% on average. Its competing phases and elements may have used one too. Put on one zero, their energies agreed within 0.13 meV per atom in nine of ten, but about one magnetic run in fifty ended in another state."}, "notes": ["The hull is built from a list of measured and predicted phases of these elements, in the same method. Most of those were relaxed by a learned potential and then loosely by DFT, which in a few left the potential's cell as it was.", "The states at the Fermi level are averaged over about 0.1 eV.", "A label such as La1 counts that element's sites, in the structure's order.", "The formation energy is relative to double hcp La and hcp Zn.", "Our list of phases has no other structure of this formula, so none was compared."], "caution": "Some of these results are doubtful; see the notes after them.", "values": {"formation_energy_eV_per_atom": -0.337, "energy_above_hull_meV_per_atom": 34, "cohesive_energy_eV_per_atom": 2.79, "band_gap_eV": 0.0, "states_at_fermi_level_per_eV_per_atom": 0.92, "unenhanced_sommerfeld_coefficient_mJ_per_K2_per_mol_of_atoms": 2.17, "density_g_per_cm3": 6.46, "volume_Å3_per_atom": 24.37, "magnetic_order": "ferromagnetic", "kind_of_order_is_decided_in_this_method": false, "net_moment_μB_per_formula_unit": 0.41, "dimensions_of_bonding": 3, "is_polar": false, "nearest_neighbours_Å": {"Zn–Zn": 2.64, "La–Zn": 3.17}, "neighbours": {"La1": "12 Zn (6 at 3.24, 4 at 3.25 and 2 at 3.30 Å) and 2 La at 3.76 Å", "La2": "7 Zn (2 at 3.17, 4 at 3.18 and 1 at 3.57 Å) and 6 La (2 at 3.76 and 4 at 3.83 Å)", "Zn1": "3 Zn (1 at 2.64 and 2 at 2.69 Å) and 6 La (2 at 3.17 and 4 at 3.24 Å)", "Zn2": "3 Zn at 2.64 Å and 6 La (2 at 3.24 and 4 at 3.25 Å)", "Zn3": "2 Zn at 2.69 Å (117° apart) and 7 La (4 at 3.18, 2 at 3.30 and 1 at 3.57 Å)"}, "lowest_mixture_of_other_formulas": [{"formula": "LaZn2", "space_group": "Imma", "share_of_atoms": 0.6, "formation_energy_eV_per_atom": -0.4, "structure_is_from": "the Materials Project"}, {"formula": "LaZn", "space_group": "Pm-3m", "share_of_atoms": 0.4, "formation_energy_eV_per_atom": -0.329, "structure_is_from": "the Materials Project"}], "energy_above_that_mixture_meV_per_atom": 34}, "structure": {"cell": {"a": 3.762, "b": 28.215, "c": 4.592}, "sites": [["La", "4c", 0, 0.0703, 0.25], ["La", "4c", 0, 0.7929, 0.25], ["Zn", "4c", 0, 0.3833, 0.25], ["Zn", "4c", 0, 0.4769, 0.25], ["Zn", "4c", 0, 0.6666, 0.25]], "relaxed_in": "r²SCAN", "before_relaxation": {"source": "a calculated one from the Alexandria database", "space_group": "Cmcm", "cell": {"a": 3.701, "b": 28.338, "c": 4.665}, "sites": [["La", "4c", 0, 0.0709, 0.25], ["La", "4c", 0, 0.7919, 0.25], ["Zn", "4c", 0, 0.383, 0.25], ["Zn", "4c", 0, 0.4768, 0.25], ["Zn", "4c", 0, 0.6681, 0.25]]}}, "notes_on_the_results": {"notes": ["DFT reaches this structure both by itself and after a learned potential has taken the relaxation's first steps. No distortion of lower symmetry was looked for, except any that an order of spins or orbitals brings, so the crystal may be unstable against one.", "The relaxed crystal is itself among the listed phases, one from Alexandria.", "The magnetic order is undecided, since a rougher run with opposed spins, which are slight within the atomic spheres, ended near or below parallel spins and wasn't followed up. DFT often gives a metal weak moments that the real one lacks, so this one's may not be real."]}, "run_times": {"relaxation_and_ground_state": ["The learned potential PET-MAD, first guess at the structure, which DFT may not use (10 atoms): 12 s on 4 vCPUs (Intel Xeon).", "r²SCAN single point, 8 runs (10 atoms): from 17 s (160 k-points, light settings) to 3.0 min (160 k-points, spin-polarised, light settings) on 4 vCPUs (AMD EPYC), summing to 8.1 min.", "r²SCAN single point, 4 runs: from 13 s (10 atoms, 495 k-points) to 55 s (10 atoms, 495 k-points, spin-polarised) on 16 vCPUs, summing to 1.9 min.", "r²SCAN relaxation, 2 runs (10 atoms, spin-polarised): 24 s (80 k-points, 4 steps) and 53 s (200 k-points, 6 steps) on 16 vCPUs (AMD EPYC).", "r²SCAN single point with band energies (10 atoms, 495 k-points, bands at 179 k-points, spin-polarised): 94 s on 16 vCPUs (AMD EPYC).", "Together these used 1.8 vCPU-hours."]}}